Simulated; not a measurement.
{"formula": "Rb2B10O14(OH)4·H2O", "space_group": "P-1", "property": "orbital make-up of the electronic states", "method": {"name": "r²SCAN, with Löwdin's projections of the states", "program": "our DFT code", "known_error": "In our tests on 61 crystals, our DFT code and VASP agreed within 0.05 eV on a centre and 1 point on a share nine times in ten, but another choice of orbitals often changes a share by 10 to 60% of itself, and typically moves a centre by 0.1 eV, or by 0.3 for an early metal's d and 0.7 for a metal's p."}, "notes": ["Our DFT code projects the states on free atoms' orbitals, made orthogonal by Löwdin's method, and our own script averages over energy, so counts and shares are approximate.", "A shell's centre is the mean energy of the middle 80% of its filled states, over all its element's atoms, and its marks are the means around their 10% and 90% points. Its count includes its share of the bonds, so a formally empty shell has one too.", "What a shell has below the lowest energy that is counted, as in the 2s bands of N, O and F, is left out, so its count can be short.", "Energies are from the valence-band top, and states are counted down to −12 eV, or −17 for Rb 4p. A shell may have gaps between its marks, so its centre is a mean and needn't be a level. Weight in a distant band can pull a mark far out, and the centre too.", "The shares of the highest filled and the lowest empty state are means over any states that are degenerate with them. Those within 0.3 eV can differ, since a flatter band nearby can outweigh that state.", "These states are calculated without spin–orbit coupling, which would split Rb 4p.", "The remaining notes are on the crystal's structure and ground state.", "The gap in r²SCAN is typically 20 to 30% too narrow, by our tests."], "caution": "Some of these results are doubtful; see the notes after them.", "values": {"filled_shells": {"Rb 4p": {"electrons_per_atom": 6.0, "centre_eV": -7.73, "lower_mark_eV": -8.0, "upper_mark_eV": -7.3}, "H 1s": {"electrons_per_atom": 0.4, "centre_eV": -6.25, "lower_mark_eV": -7.9, "upper_mark_eV": -3.4}, "B 2p": {"electrons_per_atom": 1.1, "centre_eV": -4.64, "lower_mark_eV": -7.3, "upper_mark_eV": -2.0}, "O 2p": {"electrons_per_atom": 4.9, "centre_eV": -2.83, "lower_mark_eV": -7.2, "upper_mark_eV": -0.5}}, "shares_within_0.3_eV_of_the_valence_band_top_percent": {"O 2p": 97, "B 2p": 2, "the rest": 1}, "shares_within_0.3_eV_of_the_conduction_band_bottom_percent": {"H 1s": 11, "B 2p": 2, "O 2p": 2, "the rest": 85}, "shares_of_the_highest_filled_state_percent": {"O 2p": 98, "B 2p": 1, "the rest": 1}, "shares_of_the_lowest_empty_state_percent": {"H 1s": 10, "B 2p": 1, "O 2p": 1, "the rest": 88}}, "structure": {"cell": {"a": 7.607, "b": 9.252, "c": 12.003, "alpha": 99.04, "beta": 106.35, "gamma": 91.24}, "sites": [["Rb", "2i", 0.0135, 0.4514, 0.2431], ["Rb", "2i", 0.4113, 0.2302, 0.7103], ["H", "2i", 0.0616, 0.8107, 0.5951], ["H", "2i", 0.0966, 0.9424, 0.7826], ["H", "2i", 0.1302, 0.3808, 0.5021], ["H", "2i", 0.2356, 0.1113, 0.1298], ["H", "2i", 0.2375, 0.8215, 0.7809], ["H", "2i", 0.3608, 0.9175, 0.0262], ["B", "2i", 0.0793, 0.8357, 0.4354], ["B", "2i", 0.0822, 0.1455, 0.972], ["B", "2i", 0.0962, 0.8361, 0.2329], ["B", "2i", 0.1331, 0.6707, 0.0588], ["B", "2i", 0.2732, 0.0191, 0.4025], ["B", "2i", 0.318, 0.554, 0.5606], ["B", "2i", 0.3229, 0.454, 0.0578], ["B", "2i", 0.4563, 0.2479, 0.4006], ["B", "2i", 0.4925, 0.7454, 0.9717], ["B", "2i", 0.4985, 0.6454, 0.7672], ["O", "2i", 0.0065, 0.7411, 0.9814], ["O", "2i", 0.0163, 0.7838, 0.3182], ["O", "2i", 0.0158, 0.7665, 0.51], ["O", "2i", 0.0495, 0.1053, 0.8546], ["O", "2i", 0.1179, 0.8503, 0.7369], ["O", "2i", 0.1749, 0.7122, 0.176], ["O", "2i", 0.2012, 0.9585, 0.4801], ["O", "2i", 0.2001, 0.4531, 0.4769], ["O", "2i", 0.2092, 0.0744, 0.0459], ["O", "2i", 0.2054, 0.5523, 0.006], ["O", "2i", 0.2411, 0.9539, 0.2894], ["O", "2i", 0.3464, 0.556, 0.6779], ["O", "2i", 0.3729, 0.4543, 0.1745], ["O", "2i", 0.3833, 0.1459, 0.4503], ["O", "2i", 0.3828, 0.3528, 0.9812], ["O", "2i", 0.4041, 0.2558, 0.2844], ["O", "2i", 0.4093, 0.6552, 0.5194], ["O", "2i", 0.4236, 0.7369, 0.8536], ["O", "2i", 0.444, 0.8436, 0.0532]], "relaxed_in": "r²SCAN", "starting_structure": "a calculated one from the Materials Project"}, "ground_state": {"method": "r²SCAN", "program": "our DFT code", "energy_above_hull_meV_per_atom": 0, "magnetic_order": "none"}, "notes_on_the_results": {"notes": ["The highest energy at which Rb 4p holds most of the states is −7.48 eV, with no empty range between that and the next filled states.", "The rest of the states lies in shells that aren't named, such as most elements' outer s, or in no orbital, as between the atoms. At the conduction-band bottom it is so large that the named shells are a poor description. Most metals' empty p shells aren't projected on, so their neighbours' counts and shares take in part of that weight.", "The remaining notes are on the crystal's structure and ground state.", "The crystal's relaxation moved far from the starting structure."]}, "run_times": {"this_property": ["Our DFT code, r²SCAN single point with density of states (74 atoms, 36 k-points, 240-point k-mesh for the density of states): 5.2 min on 16 vCPUs (AMD EPYC)."]}}